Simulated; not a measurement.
{"formula": "TaSe2", "space_group": "R3m", "property": "band gap and magnetic moments under pressure", "method": {"name": "r²SCAN+rVV10, from cells of slightly less and more volume with the shape and atoms relaxed, at 0 K", "program": "dft", "known_error": "In our tests of r²SCAN on nine mostly stiff crystals without moments, the gap's dE/d ln V was on average 1.0 eV from the measured one and its dE/dP 7 meV per GPa, though a soft crystal's error per GPa can be many times that, and those tests say nothing of a magnet's slopes."}, "notes": ["Its molecules, chains or layers are only weakly bound to one another, so the modulus, and any slope per GPa, is rough.", "The remaining notes are on the crystal's structure and ground state.", "The ground state's two gaps alone don't show whether spin–orbit coupling has inverted the bands.", "The magnetic orders were compared without spin–orbit coupling, which is strong on Ta, and can change which is lowest.", "r²SCAN+rVV10 can choose the wrong magnetic order, or give one to a crystal that really has none."], "caution": "Some of these results are doubtful; see the notes after them.", "structure": {"cell": {"a": 3.452, "c": 19.481}, "sites": [["Ta", "3a", 0, 0, 0], ["Se", "3a", 0, 0, 0.2479], ["Se", "3a", 0, 0, 0.419]], "relaxed_in": "r²SCAN+rVV10", "starting_structure": "a calculated one from the Materials Project"}, "values": {"gap_slope_with_pressure_meV_per_GPa": -16.3, "gap_slope_with_log_volume_eV": 0.59, "least_direct_gap_slope_with_log_volume_eV": 0.38, "log_moment_slope_with_log_volume": 0.61, "hydrostatic_bulk_modulus_GPa": 36.0}, "measured": ["Measured on TaSe2 (phase not stated): bulk modulus 44 GPa."], "ground_state": {"method": "r²SCAN+rVV10", "program": "dft", "energy_above_hull_meV_per_atom": 0, "band_gap_eV": 0.19, "band_gap_with_spin_orbit_eV": 0.06, "magnetic_order": "antiferromagnetic"}, "notes_on_the_results": {"notes": ["With 1% less and more volume (steps of 0.01 in ln V), and the shape and atoms relaxed, in the same magnetic order, the pressure changes by +0.38 and −0.34 GPa, which is a bulk modulus of 36.0 GPa. Each 1% of volume changes a by 0.13% and c by 0.74%.", "The r²SCAN+rVV10 gap changes by −6 meV when squeezed and by +6 meV when stretched, so dE/d ln V is 0.59 eV and dE/dP is −16.3 meV per GPa.", "The least direct gap changes by −4 meV when squeezed and by +4 meV when stretched, so its dE/d ln V is 0.38 eV and its dE/dP is −10.5 meV per GPa.", "The integral of the spin density's size, which is 0.23 μB per atom, changes by −0.63% when squeezed and by +0.59% when stretched, so d ln m/d ln V is 0.61.", "A slope of under 1 eV in the volume is within the method's error, so even its sign is unsure.", "Spin–orbit coupling more than halves the gap in r²SCAN+rVV10, so these values, which leave it out, may be far off.", "The remaining notes are on the crystal's structure and ground state.", "In its magnetic order, a distortion shifts atoms by up to 0.01 Å, which is averaged out in the structure that is given.", "Calculated moments can open a gap as narrow as this crystal's in one that is really a metal, as r²SCAN's do in TaSe₂, though a real gap may also be wider."]}, "run_times": {"this_property": ["r²SCAN+rVV10 relaxation in a fixed cell, 7 runs (12 atoms, 180 k-points, spin-polarised): from 66 s (1 step) to 4.5 min (7 steps) on 16 vCPUs, summing to 18 min.", "r²SCAN+rVV10 single point with band energies, 3 runs (12 atoms, 180 k-points, bands at 159 k-points, spin-polarised): 60 to 70 s each on 16 vCPUs (AMD EPYC), summing to 3.3 min.", "Together these used 5.6 vCPU-hours."]}}